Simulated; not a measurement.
{"formula": "CoRuAlSi", "space_group": "Pmmm", "property": "orbital make-up of the electronic states", "method": {"name": "r²SCAN, with Löwdin's projections of the states", "program": "our DFT code", "known_error": "In our tests on 61 crystals, our DFT code and VASP agreed within 0.05 eV on a centre and 1 point on a share nine times in ten, but another choice of orbitals often changes a share by 10 to 60% of itself, and typically moves a centre by 0.1 eV, or by 0.3 for an early metal's d and 0.7 for a metal's p."}, "notes": ["Our DFT code projects the states on free atoms' orbitals, made orthogonal by Löwdin's method, and our own script averages over energy, so counts and shares are approximate.", "A shell's centre is the mean energy of the middle 80% of its filled states, over all its element's atoms, and its marks are the means around their 10% and 90% points. Its count includes its share of the bonds, so a formally empty shell has one too.", "Energies are from the Fermi level, and states are counted down to −12 eV, or −17 for Al 3p and Si 3p. A shell may have gaps between its marks, so its centre is a mean and needn't be a level. Weight in a distant band can pull a mark far out, and the centre too.", "Densities of states are of both spins, and are converged to about 5%, except beside narrow peaks and in dips. Those at the Fermi level are averaged over about 0.1 eV, so beside a steep edge they take in its tail.", "The rest of the states lies in shells that aren't named, such as most elements' outer s, or in no orbital, as between the atoms. Most metals' empty p shells aren't projected on, so their neighbours' counts and shares take in part of that weight.", "The remaining notes are on the crystal's structure and ground state.", "r²SCAN puts the magnetic metals Cr, Fe and Co too low in energy beside many of their compounds, so one that has been made can seem unstable, most of all where that element is among its competing phases.", "r²SCAN can give a metal moments that are too large, or that the real one lacks, and can choose the wrong order."], "caution": "The crystal's structure or ground state is in some doubt; see the notes after the results.", "structure": {"cell": {"a": 2.912, "b": 4.014, "c": 4.034}, "sites": [["Co", "1a", 0, 0, 0], ["Ru", "1g", 0, 0.5, 0.5], ["Al", "1f", 0.5, 0.5, 0], ["Si", "1d", 0.5, 0, 0.5]], "relaxed_in": "r²SCAN", "starting_structure": "a calculated one from the Alexandria database"}, "values": {"filled_shells": {"Co 3d": {"electrons_per_atom": 8.1, "centre_eV": -2.29, "lower_mark_eV": -4.5, "upper_mark_eV": -1.2}, "Ru 4d": {"electrons_per_atom": 7.7, "centre_eV": -3.6, "lower_mark_eV": -6.7, "upper_mark_eV": -1.5}, "Al 3p": {"electrons_per_atom": 2.1, "centre_eV": -5.16, "lower_mark_eV": -10.1, "upper_mark_eV": -1.8}, "Si 3p": {"electrons_per_atom": 2.7, "centre_eV": -5.43, "lower_mark_eV": -8.7, "upper_mark_eV": -2.1}}, "states_at_the_fermi_level_per_eV_per_atom": 0.22, "mean_states_per_eV_per_atom_in_ranges_from_the_fermi_level": {"−1.5 to 0 eV": 0.43, "−0.3 to 0 eV": 0.16, "0 to 0.3 eV": 0.27, "0 to 1.5 eV": 0.47}, "shares_at_the_fermi_level_percent": {"Co 3d": 40, "Ru 4d": 28, "Si 3p": 14, "Al 3p": 8, "the rest": 10}, "states_at_the_fermi_level_per_eV_per_atom_of_its_element": {"Co 3d": 0.36, "Ru 4d": 0.25, "Al 3p": 0.07, "Si 3p": 0.12}}, "ground_state": {"method": "r²SCAN", "program": "our DFT code", "energy_above_hull_meV_per_atom": 35, "magnetic_order": "antiferromagnetic", "kind_of_order_is_decided_in_this_method": false}, "notes_on_the_results": {"notes": ["Within 1.5 eV of the Fermi level the density of states, per eV and atom and averaged over about 0.1 eV, is highest (1.14) at the lower end of that range. Within 1.5 eV of the Fermi level it is lowest (0.14) at −0.25 eV.", "The remaining notes are on the crystal's structure and ground state.", "The magnetic order is undecided, since the lowest states are too close to rank with confidence."]}, "run_times": {"this_property": ["Our DFT code, r²SCAN single point with density of states (8 atoms, 540 k-points, 2,816-point k-mesh for the density of states, spin-polarised): 21 s on 16 vCPUs (AMD EPYC)."]}}